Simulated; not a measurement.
{"formula": "LiTe2F9", "space_group": "P-1", "property": "electric field gradients and quadrupole couplings", "method": {"name": "r²SCAN", "program": "dft", "known_error": "In our tests on 74 crystals, 83 quadrupole couplings of various elements lay typically 10% from the measured ones, and within 25% four times in five, though small ones can be far off."}, "notes": ["The gradients are for atoms at rest. Vzz is the tensor's principal value of largest size. A coupling is the size of eQVzz/h, for the isotope's tabulated quadrupole moment Q (Stone, IAEA, INDC(NDS)-0833, 2021). A site's number counts its element's sites in the structure's order.", "Spin–orbit coupling is left out, which can move the gradients at and beside Te. In our tests it moved some heavy elements' by next to nothing, and Bi's in Bi₂Se₃ by over half.", "The remaining notes are on the crystal's structure and ground state.", "The gap of a halide in r²SCAN is typically 25 to 35% too narrow, by our tests."], "structure": {"cell": {"a": 4.561, "b": 9.295, "c": 9.098, "alpha": 115.96, "beta": 100.96, "gamma": 97.43}, "sites": [["Li", "2i", 0.0228, 0.4089, 0.1028], ["Te", "2i", 0.3053, 0.2198, 0.7221], ["Te", "2i", 0.4209, 0.7416, 0.6905], ["F", "2i", 0.1298, 0.8825, 0.3913], ["F", "2i", 0.181, 0.2558, 0.9198], ["F", "2i", 0.1689, 0.4095, 0.7395], ["F", "2i", 0.2257, 0.11, 0.1488], ["F", "2i", 0.3078, 0.6005, 0.1067], ["F", "2i", 0.3203, 0.4153, 0.2995], ["F", "2i", 0.2956, 0.7486, 0.8866], ["F", "2i", 0.3341, 0.2315, 0.4706], ["F", "2i", 0.3015, 0.951, 0.7345]], "relaxed_in": "r²SCAN", "starting_structure": "a guess, made by putting other elements into another crystal's structure, and relaxing or resizing it with learned potentials"}, "values": {"sites": {"Li": {"Vzz_1e21_V_per_m2": 0.07, "asymmetry": 0.67, "Vzz_axis": "towards a neighbouring F", "isotope": "7Li", "quadrupole_coupling_size_MHz": 0.068, "highest_NQR_line_MHz": 0.036}, "Te1": {"Vzz_1e21_V_per_m2": -39.9, "asymmetry": 0.37}, "Te2": {"Vzz_1e21_V_per_m2": -48.1, "asymmetry": 0.06}, "F1": {"Vzz_1e21_V_per_m2": 13.8, "asymmetry": 0.02}, "F2": {"Vzz_1e21_V_per_m2": 17.1, "asymmetry": 0.09}, "F3": {"Vzz_1e21_V_per_m2": 17.6, "asymmetry": 0.12}, "F4": {"Vzz_1e21_V_per_m2": 19.7, "asymmetry": 0.05}, "F5": {"Vzz_1e21_V_per_m2": 11.3, "asymmetry": 0.36}, "F6": {"Vzz_1e21_V_per_m2": 12.3, "asymmetry": 0.19}, "F7": {"Vzz_1e21_V_per_m2": 13.9, "asymmetry": 0.1}, "F8": {"Vzz_1e21_V_per_m2": 13.8, "asymmetry": 0.16}, "F9": {"Vzz_1e21_V_per_m2": 14.9, "asymmetry": 0.14}}}, "ground_state": {"method": "r²SCAN", "program": "dft", "energy_above_hull_meV_per_atom": 10, "magnetic_order": "none"}, "run_times": {"this_property": ["r²SCAN single point with electric field gradients (24 atoms, 128 k-points): 20 s on 16 vCPUs (Intel Xeon)."]}}